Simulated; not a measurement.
{"property": "formation energy and charge levels of a defect in a 2D semiconductor or insulator", "host": "monolayer PtS₂ (1T)", "formula": "PtS2", "defect": "Ga on a site of S", "symbol": "Ga_S", "series": ["Atoms on a site of S, in monolayer PtS₂, with what is put in changing", "Monolayers with Ga on the site of an anion, with the host changing"], "method": "Plane-wave PAW DFT in our DFT code, on a free-standing monolayer that repeats only in its plane, with no symmetry and no vibrations. r²SCAN+rVV10 made 85 rough relaxations in a cell of 36 sites at one k-point, from different sites, remade bonds, random moves and net spins, and from the lowest neutral shapes among 120 relaxations in a learned potential. The search had no starts from the learned potential PET-MAD. In 3,051 other cases its starts gave a neutral form over 0.1 eV (4% of a typical gap) below the other first starts' in 1.0%, and such a form of another defect in 2.4%. That test covered only neutral states. r²SCAN+rVV10 relaxed the lowest few at each charge in the main cell of 75 sites at Γ, and HSE06, which has no dispersion here, relaxed the lowest few of those, and each charge's shape at the next. r²SCAN+rVV10 also tried HSE06's lowest. rev-vdW-DF2 relaxed only r²SCAN+rVV10's lowest, or failing that HSE06's. Each of these three functionals has its own lattice, which is held. Forces were brought under 0.025 eV/Å. The charges from −2 to +2 were tried. The screened hybrid is a single point on HSE06's structure. It is r²SCAN with a share of exact exchange that follows the sheet's calculated screening, from 7% at short range to 100% at long range. Spin–orbit coupling is only in the values that name it, which are single points with any moment along the normal. Each listed charge's lowest state in the main cell was tested by our DFT code's search for lower electronic states. A charged cell is corrected to a lone defect by our own form of the dielectric-slab correction (after Komsa and others, Phys. Rev. X 4, 031044), with r²SCAN+rVV10's static polarisabilities and the far atoms' potentials.", "lab_check_and_known_error": "This kind missed its lab check for levels, sites and ionisation energies, and passed it for the type of doping. The levels were measured by tunnelling in Mo and W dichalcogenides on substrates, while these sheets are free, and are themselves uncertain by 0.1 to 0.35 eV. With spin–orbit shifts added, HSE06's one-electron levels missed 21 measured depths by 0.30 eV on average (14% of the gap, against a mark of 10%), mostly by being shallower, and ordered 87% of clearly different pairs rightly. Its charge transition levels missed 12 by 0.29 eV (15%), the screened hybrid's by 0.27 (14%), and both ordered only 55% rightly. HSE06 had the measured type of doping in 24 of 26 cases, and the site, shape or spin in 10 of 14, some of them measured on thicker crystals, and two hosts' ionisation energies missed by 3% on average. Before doubtful measurements were set aside those were 25 of 29, 10 of 15 and, for three hosts, 6%. No formation energy was checked against a measurement. In r²SCAN+rVV10, and mostly in Mo and W dichalcogenides, a cell about twice as large moved formation energies and levels by 0.02 eV on average (under 1% of the mean energy or gap), though a shallow carrier's can move by 0.2. In that functional VASP repeated 49 formation energies to 0.02 eV on average (0.7% of their mean size), and 99 levels to under 0.01 eV (0.3% of the gap). In 59 cases from across this kind, a search with three times the starts found an HSE06 state that was over 0.1 eV lower (4% of a typical gap) at 10 of 195 charges, by up to 0.85 eV, though at none in a Mo or W dichalcogenide.", "definitions": "A defect counts as named while its guests stay near their sites and no other atom leaves its own by most of a bond. Other defects of the same atoms, such as swaps, weren't searched in full. Charge transition levels are thermodynamic, between the lowest shapes and spins found at each charge, and include the weakly screened energy of charging a sheet in vacuum. Of the band gaps, only the screened hybrid's and G₀W₀'s have that energy too, so a level just beyond another method's edge (a negative depth) can be inside a free sheet's gap. The screened hybrid's depths can be a few tenths of an eV too large, as its gap is mostly wider than G₀W₀'s and lacks spin–orbit coupling. A substrate or a dielectric would narrow the gap, and make donors and acceptors shallower. A carrier spreads over the cell if its mean weight on the outer half of the atoms is over 60% of that on all. A charge that is only such a carrier isn't counted, and a method that doesn't hold a charge has no value for its levels. A defect that is positive at mid-gap acts as a donor, and one that is negative as an acceptor, while a neutral one may still be a deep trap. There two charges are given where a level lies within 0.1 eV, and a neutral defect's spread carrier counts as given up. The screening length is 2π times the in-plane polarisability. One-electron levels are Kohn–Sham eigenvalues above that method's valence band, aligned by the far atoms with no charge correction. They're among the ten bands on either side of the last filled one, less those that spread over the cell. Without spin or spin–orbit coupling each holds two electrons. HSE06's solid reservoirs have r²SCAN+rVV10's cells, which are scaled to its own minimum unless they hold layers, chains or molecules. In a limit that is rich in one of the host's elements, the monolayer sets the other's, and no further compound is considered. A method in which the monolayer is unstable against its elements has no such limits. Heights count from the bent sheet, and nearest atoms are in Å from the defect's middle, with z along the normal. Moments are Hirshfeld's. A small v is a vacancy.", "notes": ["HSE06 suits metals poorly, so its formation energies that rest on metallic Pt are less sure, though the levels don't rest on that. In HSE06, r²SCAN+rVV10 and rev-vdW-DF2 that metal has a cohesion of about 4.9, 6.1 and 5.9 eV an atom.", "In HSE06 the level to the charge +2 lies well inside the valence band, and isn't listed.", "In HSE06 the level to the charge -2 lies well inside the conduction band, and isn't listed."], "host_values": {"lattice_constants_Å": {"HSE06": [3.525], "r²SCAN+rVV10": [3.524], "rev-vdW-DF2": [3.551]}, "bonds_in_HSE06_Å": {"Pt–S": [2.38]}, "band_gap_eV": {"HSE06": 2.69, "screened hybrid": 3.16, "r²SCAN+rVV10": 2.06, "rev-vdW-DF2": 1.76, "r²SCAN+rVV10 with spin–orbit coupling": 2.02, "G₀W₀ from r²SCAN, on HSE06's structure": 3.03}, "valence_band_from_the_vacuum_eV": {"HSE06": -7.02, "screened hybrid": -7.26, "r²SCAN+rVV10": -6.68, "rev-vdW-DF2": -6.56, "r²SCAN+rVV10 with spin–orbit coupling": -6.6}, "static_screening_length_in_r²SCAN+rVV10_Å": 37.1, "carriers_trapped_by_the_perfect_sheet": {"about": "In the same cells and methods, the sheet with no defect was searched for a pair of holes or of electrons that traps itself, from joined atoms and broken bonds, and in HSE06 for a single carrier, from a few distortions. A positive depth means that they are lower trapped than in the band, and a negative one that the state is metastable. No barrier to trapping was calculated, and none of this was checked against a measurement.", "states": [{"carriers": "an electron", "structure_in_HSE06": "No bond is made or broken. The largest moment is 0.37 μB, on Pt.", "transition": "(0/-1)", "below_the_conduction_band_eV": {"HSE06": -0.29, "screened hybrid": 0.0}}, {"carriers": "a hole", "structure_in_HSE06": "No bond is made or broken. The largest moment is 0.27 μB, on S.", "transition": "(+1/0)", "above_the_valence_band_eV": {"HSE06": -0.38}}]}, "formation_energy_eV_per_formula_unit": {"HSE06": -1.43, "r²SCAN+rVV10": -1.1, "rev-vdW-DF2": -0.99}}, "formation_energy_when_neutral_eV": {"from solid Ga (Cmce) and α-S": {"HSE06": 1.78, "r²SCAN+rVV10": 1.81, "rev-vdW-DF2": 1.6}, "on the two limits": "They are lower bounds, since a guest's own compounds with the host's elements may form first, which can raise them by several eV.", "Pt-rich, with Ga from solid Ga (Cmce)": {"HSE06": 1.06, "r²SCAN+rVV10": 1.26, "rev-vdW-DF2": 1.1}, "S-rich, with Ga from solid Ga (Cmce)": {"HSE06": 1.78, "r²SCAN+rVV10": 1.81, "rev-vdW-DF2": 1.6}}, "charge_with_the_Fermi_level_at_mid_gap": {"HSE06": "0 or -1", "screened hybrid": "0", "r²SCAN+rVV10": "0", "rev-vdW-DF2": "0"}, "charges_stable_within_the_gap": {"HSE06": [1, 0, -1], "screened hybrid": [1, 0, -1]}, "charge_transition_levels": [{"transition": "(+1/0)", "from_the_vacuum_eV": {"HSE06": -6.31, "screened hybrid": -6.48, "r²SCAN+rVV10": -6.38, "rev-vdW-DF2": -6.13, "r²SCAN+rVV10 with spin–orbit coupling": -6.43}, "above_the_valence_band_eV": {"HSE06": 0.71, "screened hybrid": 0.78, "r²SCAN+rVV10": 0.3, "rev-vdW-DF2": 0.43, "r²SCAN+rVV10 with spin–orbit coupling": 0.17}, "below_the_conduction_band_eV": {"HSE06": 1.98, "screened hybrid": 2.38, "r²SCAN+rVV10": 1.77, "rev-vdW-DF2": 1.33, "r²SCAN+rVV10 with spin–orbit coupling": 1.85}}, {"transition": "(0/-1)", "from_the_vacuum_eV": {"HSE06": -5.58, "screened hybrid": -5.55, "r²SCAN+rVV10": -5.47, "rev-vdW-DF2": -5.47, "r²SCAN+rVV10 with spin–orbit coupling": -5.44}, "above_the_valence_band_eV": {"HSE06": 1.43, "screened hybrid": 1.71, "r²SCAN+rVV10": 1.21, "rev-vdW-DF2": 1.09, "r²SCAN+rVV10 with spin–orbit coupling": 1.16}, "below_the_conduction_band_eV": {"HSE06": 1.26, "screened hybrid": 1.45, "r²SCAN+rVV10": 0.85, "rev-vdW-DF2": 0.67, "r²SCAN+rVV10 with spin–orbit coupling": 0.85}}], "agreement_of_the_methods": "HSE06, r²SCAN+rVV10 and rev-vdW-DF2 agree on the sign of the formation energy from the elements, and span 0.21 eV, or 12% of the largest. HSE06, screened hybrid, r²SCAN+rVV10 and rev-vdW-DF2 agree on its charge at mid-gap, though a level lies close to there. From the vacuum, the 4 functionals' (+1/0) levels span 0.35 eV, or 13% of HSE06's gap. From the vacuum, the 4 functionals' (0/-1) levels span 0.11 eV, or 4% of HSE06's gap.", "states": [{"charge": 1, "method": "HSE06", "net_spin_μB": 0, "structure": "One Ga lies 1.44 Å outwards and 1.22 Å sideways from a site of S, with 2 S at 2.83 Å and 2 Pt at 3.20 Å. From it, that site's other neighbours are 1 Pt at 4.19 Å.", "Bader_charges_e": ["Ga +0.68"], "one_electron_levels_in_the_gap_eV": {"HSE06": ["0.46: filled, 60% on S, 31% on Pt, 8% on Ga", "2.03: empty, 53% on S, 45% on Pt", "2.15: empty, 53% on S, 47% on Pt"], "r²SCAN+rVV10 with spin–orbit coupling": ["0.22 (×2): filled", "1.28 (×2): empty", "1.51 (×2): empty", "1.89 (×2): empty"]}, "charge_correction_eV": 0.89, "nearest_atoms": ["Ga 0.53 -0.30 2.61", "Pt -0.53 -1.64 -0.10", "Pt 1.15 1.28 -0.11", "Pt -2.23 1.29 -0.11", "S 1.20 -2.66 1.19", "S 2.90 0.29 1.19", "S -2.28 -0.71 -1.32", "S -0.53 2.33 -1.33", "S 1.23 -0.71 -1.34", "S 1.18 3.29 1.18", "S -2.26 -2.67 1.18", "S -2.25 3.30 1.17", "S -3.98 0.30 1.17"], "next_states_found": [{"higher_by_eV": {"HSE06": 0.15}, "net_spin_μB": 2, "structure": "One Ga lies on a site of S, with 3 Pt at 2.42 Å."}, {"higher_by_eV": {"HSE06": 0.35}, "net_spin_μB": 0, "structure": "One Ga lies 0.06 Å outwards and 0.20 Å sideways from a site of S, with 3 Pt at 2.33 and 2.51 (×2) Å."}]}, {"charge": 0, "method": "HSE06", "net_spin_μB": 1, "structure": "One Ga lies 0.08 Å inwards and 0.09 Å sideways from a site of S, with 3 Pt at 2.35 and 2.43 (×2) Å.", "largest_moments_μB": ["S 0.26", "S 0.26", "Pt 0.13", "Pt 0.13", "Ga 0.07", "S -0.06"], "Bader_charges_e": ["Ga +0.92"], "one_electron_levels_in_the_gap_eV": {"HSE06": ["0.39: up, filled, 63% on S, 29% on Pt, 8% on Ga", "0.57: up, filled, 64% on S, 26% on Pt, 11% on Ga", "2.24: up, empty, 35% on Ga, 33% on Pt, 32% on S", "0.70: down, filled, 64% on S, 25% on Pt, 10% on Ga", "1.33: down, empty, 59% on S, 30% on Pt, 11% on Ga", "2.39: down, empty, 34% on Ga, 34% on S, 32% on Pt"], "r²SCAN+rVV10 with spin–orbit coupling": ["0.03 (×2): filled", "0.31: filled", "0.47: filled", "0.52: filled", "0.82: empty", "1.65: empty", "1.74: empty"]}, "nearest_atoms": ["Ga 0.00 0.00 1.21", "Pt 1.80 1.04 0.11", "Pt -0.12 -2.15 0.08", "Pt -1.92 0.97 0.08", "S 1.65 -1.03 -1.08", "S -0.07 1.94 -1.08", "S -1.85 -1.07 -1.13", "S 3.54 -0.01 1.27", "S 1.76 3.07 1.27", "S -1.87 3.01 1.28", "S 1.67 -3.13 1.28", "S -1.88 -3.16 1.26", "S -3.68 -0.05 1.26"], "next_states_found": [{"higher_by_eV": {"HSE06": 0.23}, "net_spin_μB": 3, "structure": "One Ga lies 0.42 Å outwards from a site of S, with 3 Pt at 2.61 Å."}, {"higher_by_eV": {"HSE06": 0.37}, "net_spin_μB": 1, "structure": "One Ga lies 1.00 Å outwards and 0.58 Å sideways from a site of S, with 2 Pt at 2.85 Å. From it, that site's other neighbours are 1 Pt at 3.42 Å."}]}, {"charge": -1, "method": "HSE06", "net_spin_μB": 0, "structure": "One Ga lies 0.16 Å inwards from a site of S, with 3 Pt at 2.37 Å.", "Bader_charges_e": ["Ga +0.96"], "one_electron_levels_in_the_gap_eV": {"HSE06": ["0.05 (×2): filled, 72% on S, 28% on Pt", "0.79 (×2): filled, 65% on S, 27% on Pt, 9% on Ga", "2.55: empty, 34% on Pt, 33% on Ga, 33% on S"], "r²SCAN+rVV10 with spin–orbit coupling": ["0.13 (×2): filled", "0.62 (×2): filled", "0.77 (×2): filled", "1.94 (×2): empty"]}, "charge_correction_eV": 0.74, "nearest_atoms": ["Ga 0.00 0.00 1.11", "Pt 0.00 -2.14 0.08", "Pt -1.85 1.07 0.07", "Pt 1.85 1.07 0.07", "S 1.74 -1.00 -1.10", "S -1.74 -1.00 -1.10", "S 0.00 2.01 -1.10", "S 3.59 0.02 1.25", "S -3.59 0.02 1.25", "S -1.82 3.10 1.25", "S 1.78 -3.12 1.25", "S 1.81 3.10 1.25", "S -1.78 -3.12 1.25"]}], "lowest_neutral_shapes_of_the_search": [{"method": "r²SCAN+rVV10, roughly, in the small cell", "above_the_lowest_eV": 0.0, "net_spin_μB": 1, "structure": "One Ga lies 0.08 Å inwards and 0.06 Å sideways from a site of S, with 3 Pt at 2.35 and 2.42 (×2) Å."}, {"method": "r²SCAN+rVV10, roughly, in the small cell", "above_the_lowest_eV": 0.2, "net_spin_μB": 3, "structure": "One Ga lies 0.35 Å outwards from a site of S, with 3 Pt at 2.57 Å."}, {"method": "r²SCAN+rVV10, roughly, in the small cell", "above_the_lowest_eV": 0.36, "net_spin_μB": 1, "structure": "One Ga lies 0.85 Å outwards and 0.39 Å sideways from a site of S, with 2 Pt at 2.77 Å. From it, that site's other neighbours are 1 Pt at 3.19 Å."}], "run_times": ["r²SCAN+rVV10 single point in our DFT code (36 atoms): 13 s on 4 vCPUs (AMD EPYC).", "r²SCAN+rVV10 rough relaxations of the search, up to eight in turn, in our DFT code, 22 runs (36 atoms): 35 to 1,521 s each on 4 vCPUs (AMD EPYC 9755).", "relaxations with a learned potential, and not DFT (36 atoms): 2 s on one shared H100.", "r²SCAN+rVV10 single point in our DFT code, 7 runs (75 atoms): 23 to 132 s each on 16 vCPUs (AMD EPYC, AMD EPYC 9755).", "r²SCAN+rVV10 relaxation in our DFT code, 12 runs (75 atoms): 76 to 285 s each on 16 vCPUs (AMD EPYC 9755, Intel Xeon 6975P-C).", "HSE06 single point in our DFT code (75 atoms): 12 s on one H200.", "HSE06 relaxation in our DFT code, 20 runs (75 atoms): 10 to 22 s each on one H100.", "HSE06 search for a lower electronic state in our DFT code, 5 runs (75 atoms): 20 to 31 s each on one H100.", "r²SCAN+rVV10 search for a lower electronic state in our DFT code, 6 runs (75 atoms): 225 to 419 s each on 16 vCPUs (AMD EPYC 9755).", "screened hybrid single point in our DFT code (75 atoms): 20 s on one H200.", "screened hybrid single point with a search for a lower electronic state in our DFT code, 5 runs (75 atoms): 31 to 66 s each on one H100.", "rev-vdW-DF2 single point in our DFT code (75 atoms): 12 s on 16 vCPUs (AMD EPYC).", "rev-vdW-DF2 relaxation with a search for a lower electronic state in our DFT code, 5 runs (75 atoms): 66 to 204 s each on 16 vCPUs (AMD EPYC 9755).", "r²SCAN+rVV10 spin–orbit single point in our DFT code (75 atoms): 12 s on one H200.", "r²SCAN+rVV10 spin–orbit single point with a search for a lower electronic state in our DFT code, 5 runs (75 atoms): 14 to 23 s each on one H100."]}